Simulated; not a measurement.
{"formula": "MgZn3Se4", "space_group": "P-43m", "property": "a dopant's or impurity's charge states, levels and formation energy", "of": {"defect": "P on Se's site"}, "series": ["Guests on Se's site in MgZn3Se4 (P-43m)", "P on Se's site in different crystals"], "results": {"r²SCAN": {"method": {"name": "r²SCAN supercell at one k-point, searched from several starting structures in PBEsol, corrected for its size, and set against HSE06's band edges, with the energies of the states that are stable or nearly so from a larger supercell of 96 atoms", "program": "VASP 6.6.1 for the supercells and the alignment of the band edges, and our DFT code for the host's permittivities, gap in HSE06 and competing phases, with our own scripts for the search, the relaxations and the size correction", "known_error": "As it's run here, 23 levels of single acceptors were 0.20 eV from measured ones on average, or 48% of their mean depth, and mostly too deep. It gave no value for 1 more, which may be the harder ones. The tests of the method as it's run here weren't blind: the calculation, and our rules for which values count, were refined after results on those cases had been seen, though nothing was fitted to them. With earlier builds and no larger supercell, a blind test missed our pass mark on 15 acceptors, whose depths were 0.20 eV from measured ones on average (75% of the mean depth), and mostly too large. Localised holes have come out as much as 0.8 eV too deep, which for Zn in Ga₂O₃ was 108% of the measured depth. Formation energies were checked only for 8 interstitial 3d metals in Si, and were 0.43 eV (16%) from measured ones on average, and mostly too low.", "formation_energies": "They are VASP's, all lowered by 0.01 eV, which is our DFT code's difference from it on single points at a charge of −1, each with its own elements. That is because VASP's PAW files here are lighter."}, "values": {"host_band_gap_in_HSE06_eV": 2.64, "stable_charges": [2, 1, 0, -1], "transition_levels": [{"charges": "+2/+1", "above_valence_band_eV": 0.01, "below_conduction_band_eV": 2.62}, {"charges": "+1/0", "above_valence_band_eV": null, "below_conduction_band_eV": null}, {"charges": "0/-1", "rests_on": "the carrier's orbital in the distorted cell without it, which avoids self-interaction", "above_valence_band_eV": 0.93, "below_conduction_band_eV": 1.71, "kind": "hole localised at the defect"}], "formation_energy_with_fermi_level_at_valence_band_top_eV": {"+4": 1.91, "+3": 1.45, "+2": 1.13, "+1": 1.14, "0": 1.18, "-1": 2.11}, "formation_energy_with_fermi_level_in_mid_gap_eV": 0.79, "growth_for_these_energies": {"favours_the_defect": "most", "chemical_potentials_from_elements_at_0_K_eV": {"P": -0.4, "Se": -1.5}, "in_equilibrium_with": ["the phases into which the crystal would decompose, in its place", "solid Zn₃P₂ from the Materials Project", "solid ZnP₂ from the Materials Project", "solid ZnSe from the Materials Project"]}, "unpaired_electrons": {"+2": 1, "+1": 0, "0": 1, "-1": 0}}, "bader_charges": {"method": "Bader's partition of r²SCAN's density in our DFT code, on VASP's structures and spins, in units of e. They are usually much smaller than formal charges.", "by_the_cell's_charge": {"+2": {"guest": -0.42, "atom_that_it_replaces": -1.04, "nearest_neighbours": [{"element": "Mg", "count": 1, "mean_charge": 1.63, "in_the_perfect_crystal": 1.64}, {"element": "Zn", "count": 2, "mean_charge": 0.81, "in_the_perfect_crystal": 0.84}, {"element": "Se", "count": 1, "mean_charge": -0.69, "in_the_perfect_crystal": -1.04}]}, "+1": {"guest": -0.74, "atom_that_it_replaces": -1.04, "nearest_neighbours": [{"element": "Mg", "count": 1, "mean_charge": 1.63, "in_the_perfect_crystal": 1.64}, {"element": "Zn", "count": 2, "mean_charge": 0.8, "in_the_perfect_crystal": 0.84}, {"element": "Se", "count": 1, "mean_charge": -0.74, "in_the_perfect_crystal": -1.04}]}, "−1": {"guest": -1.22, "atom_that_it_replaces": -1.04, "nearest_neighbours": [{"element": "Mg", "count": 1, "mean_charge": 1.63, "in_the_perfect_crystal": 1.64}, {"element": "Zn", "count": 3, "mean_charge": 0.76, "in_the_perfect_crystal": 0.84}]}}}, "second_code": {"method": "Our DFT code repeated the stable states in r²SCAN as single points on VASP's structures and spins, with its own PAW files and its own energies of the elements. It then searched each for a lower electronic state, with the spin free and the atoms held. The structures, the band edges, any change in a larger supercell and any hydrogen-like estimate are taken from the first calculation, so those aren't checked. For a localised carrier only the closed shell at its structure was repeated, since its energy is taken from that.", "levels_above_valence_band": {"(+2/+1)": {"VASP_eV": 0.01, "dft_eV": 0.01, "difference_as_percent_of_the_gap": 0.0}, "(0/−1)": {"VASP_eV": 0.93, "dft_eV": 0.92, "difference_as_percent_of_the_gap": -0.1}}, "formation_energy_from_the_elements_in_mid_gap": {"VASP_eV": 1.91, "dft_eV": 1.9, "difference_as_percent": -0.3}, "search_by_charge": {"+2": "It found no state more than 0.05 eV lower.", "+1": "It found no state more than 0.05 eV lower.", "−1": "It found no state more than 0.05 eV lower."}}, "g0w0": {"method": "Our DFT code ran G₀W₀ from r²SCAN, without spin–orbit coupling, on the host's own cell, with a k-mesh of 3×3×3, and on the defect's closed shells, with the supercell's 48 sites and one k-point. A closed shell's quasiparticle gives the level with the atoms held, and our own code corrects that for the cell's size, taking its charge as a point. VASP's energy of the relaxation that follows is added where an electron leaves, and subtracted where one arrives. A level that takes several electrons at once is the mean of its steps. These levels weren't converged in the cell's size or checked against measurements, and a d or f level can depend strongly on the functional from which G₀W₀ starts.", "host's_gap_eV": 3.07, "levels": {"(+2/+1)": {"r²SCAN's_level_as_percent_of_HSE06's_gap": 1, "G₀W₀'s_level_above_its_valence_band_eV": -0.01, "as_percent_of_its_gap": 0, "steps": [{"from_charge": 1, "to_charge": 2, "G₀W₀'s_level_with_the_atoms_held_eV": -0.3, "r²SCAN's_relaxation_energy_eV": 0.3, "change_in_a_larger_supercell_eV": -0.01}]}}}}, "HSE06": {"method": {"name": "HSE06 supercell at one k-point, with the atoms relaxed from where r²SCAN left them after a search in PBEsol, and corrected for its size, with r²SCAN's changes of energy in a larger supercell of 96 atoms", "program": "Our DFT code, after the semilocal runs in VASP 6.6.1, with our own scripts for the search, the relaxations and the size correction", "known_error": "As it's run here, 22 levels of single acceptors were 0.12 eV from measured ones on average, or 29% of their mean depth. It gave no value for 2 more, which may be the harder ones. The tests of the method as it's run here weren't blind: the calculation, and our rules for which values count, were refined after results on those cases had been seen, though nothing was fitted to them. It usually binds a localised hole less deeply than the study in r²SCAN does."}, "values": {"host_band_gap_eV": 2.64, "stable_charges": [1, 0, -1], "transition_levels": [{"charges": "+1/0", "above_valence_band_eV": 0.41, "below_conduction_band_eV": 2.23}, {"charges": "0/-1", "above_valence_band_eV": 0.74, "below_conduction_band_eV": 1.9}], "capture_of_a_carrier": {"charge_before": 0, "captures": "electron", "zero_phonon_line_eV": 1.9, "relaxation_energy_eV": 0.47, "mean_phonon_energy_meV": 32, "huang_rhys_factor": 14.9, "classical_barrier_to_nonradiative_capture_eV": 1.07, "emission_peak_if_radiative_eV": 1.42, "emission_width_at_300_K_eV": 0.39}}}, "DD-RSH-CAM": {"method": {"name": "DD-RSH-CAM supercell at one k-point, with the atoms relaxed from where r²SCAN left them after a search in PBEsol, and corrected for its size, with r²SCAN's changes of energy in a larger supercell of 96 atoms", "program": "Our DFT code, after the semilocal runs in VASP 6.6.1, with our own scripts for the search, the relaxations and the size correction", "known_error": "As it's run here, 20 levels of single acceptors were 0.53 eV from measured ones on average, or 122% of their mean depth, and mostly too deep. We count that as a miss. It gave no value for 4 more, which may be the harder ones. The tests of the method as it's run here weren't blind: the calculation, and our rules for which values count, were refined after results on those cases had been seen, though nothing was fitted to them. Localised holes have come out over 1 eV too deep, which for Li in MgO is over 150% of the measured depth."}, "values": {"host_band_gap_eV": 3.37, "stable_charges": [5, 3, 1, 0, -1], "further_charges_may_be_stable": true, "transition_levels": [{"charges": "+5/+3", "above_valence_band_eV": 0.01, "below_conduction_band_eV": 3.36}, {"charges": "+3/+1", "above_valence_band_eV": 0.28, "below_conduction_band_eV": 3.09}, {"charges": "+1/0", "above_valence_band_eV": 0.72, "below_conduction_band_eV": 2.65}, {"charges": "0/-1", "above_valence_band_eV": 1.11, "below_conduction_band_eV": 2.26}], "capture_of_a_carrier": {"charge_before": 0, "captures": "electron", "zero_phonon_line_eV": 2.26, "relaxation_energy_eV": 0.53, "mean_phonon_energy_meV": 32, "huang_rhys_factor": 16.8, "classical_barrier_to_nonradiative_capture_eV": 1.41, "emission_peak_if_radiative_eV": 1.73, "emission_width_at_300_K_eV": 0.41}}}}, "agreement": "The functionals r²SCAN, HSE06 and DD-RSH-CAM agree that this defect can turn positive (a donor level) or negative (an acceptor level), but not on its charges: in r²SCAN it is stable at a charge of +2, +1, 0 and −1; in HSE06 at +1, 0 and −1; in DD-RSH-CAM at +5, +3, +1, 0 and −1. A level counts here however deep it is, and needn't dope the crystal. Further charges may be stable in DD-RSH-CAM. Of the levels that can be compared, (0/−1) differs most: r²SCAN, HSE06 and DD-RSH-CAM put it 35%, 28% and 33% of the way up their gaps, and differ by 7% of the gap. Levels that aren't settled in r²SCAN are left out of this comparison, and may differ more. These results aren't independent: the hybrids start from r²SCAN's structures and spins, or from each other's, and try no other charge, and r²SCAN takes HSE06's band edges.", "formation_energy_from_the_elements_in_mid_gap": {"about": "The guest comes from its element at 0 K, and any atom that it replaces returns to its own, so no compound limits their chemical potentials. The Fermi level is in the middle of HSE06's gap, and each method has its own lowest charge there. The elements have r²SCAN's structures and magnetic orders in each method, but for weak moments and moves worth under 0.05 eV, and any change that r²SCAN found in a larger supercell is added in each. Unless it's noted otherwise, the r²SCAN and rev-vdW-DF2 values are VASP's, shifted by our DFT code's difference from it on single points in r²SCAN. The HSE06 value comes from the same code and supercells as its levels, with no dispersion forces. The rev-vdW-DF2 value comes from single points in VASP on r²SCAN's structures and spins, at each charge within 0.5 eV of the lowest in r²SCAN. HSE06's and rev-vdW-DF2's formation energies haven't been checked against measurements.", "r²SCAN": {"program": "VASP, shifted towards our DFT code", "charge": -1, "energy_eV": 1.9}, "HSE06": {"program": "our DFT code", "charge": -1, "energy_eV": 2.01, "by_charge_with_fermi_level_at_valence_band_top_eV": {"+1": 2.18, "0": 2.59, "−1": 3.33}}, "rev-vdW-DF2": {"program": "VASP, shifted towards our DFT code", "charge": -1, "energy_eV": 1.71}, "agreement": {"on_the_sign": "they agree", "spread_eV": 0.3, "spread_as_percent_of_the_mean_size": 16}}, "explaining_quantities": {"about": "These are for the first supercell, and the charges that came out stable, except those whose energy is only an estimate. Each functional relaxes from the last one's structure, and stops once it's predicted to gain under 8 meV more (16 in r²SCAN, after its first step), so distances may be a few hundredths of an Å off its own minimum, or still the last one's. One k-point can split bonds that should be equal, by as much as 6% for a soft centre in a narrow gap, and so a splitting of that size doesn't show a real distortion. A guest's move off its site may be false too. Orbitals are Kohn–Sham ones at the supercell's one k-point, which misses the band edges, and count from that functional's own valence-band top with no correction for the cell's charge, so they aren't transition levels. The nearest atoms needn't all be bonded.", "host_band_edges_on_r²SCAN's_structure_with_the_mean_potentials_aligned": {"r²SCAN": {"valence_band_top_eV": 0.0, "conduction_band_bottom_eV": 2.12}, "HSE06": {"valence_band_top_eV": -0.35, "conduction_band_bottom_eV": 2.29}}, "host_static_permittivity_in_r²SCAN_principal_values": [8.8, 8.8, 8.8], "r²SCAN": {"moments_and_shares": "within VASP's atomic spheres", "nearest_atoms_of_the_replaced_atom_Å": {"Zn": [2.46, 2.46, 2.47], "Mg": [2.54]}, "by_charge": {"+2": {"nearest_atoms_Å": {"Se": [2.3], "Zn": [2.38, 2.39], "Mg": [2.66]}, "guest_off_its_site_Å": 1.11, "largest_move_of_a_host_atom_Å": 1.02, "the_cell's_moment_μB": 1, "moment_on_the_guest_μB": 0.26, "highest_filled_orbital": {"eV": -0.25, "percent_on_the_guest": 16}, "lowest_empty_orbital": {"eV": 0.41, "percent_on_the_guest": 40}}, "+1": {"nearest_atoms_Å": {"Zn": [2.33, 2.34], "Se": [2.41], "Mg": [2.45]}, "guest_off_its_site_Å": 0.87, "largest_move_of_a_host_atom_Å": 1.01, "the_cell's_moment_μB": 0, "highest_filled_orbital": {"eV": 0.02, "percent_on_the_guest": 28}, "lowest_empty_orbital": {"eV": 2.55, "percent_on_the_guest": 28}}, "0": {"nearest_atoms_Å": {"Zn": [2.33, 2.34, 2.34], "Mg": [2.64]}, "guest_off_its_site_Å": 0.14, "largest_move_of_a_host_atom_Å": 0.13, "percent_of_the_trapped_carrier_on_the_guest": 46}, "-1": {"no_atom_moved_in_this_functional": true, "nearest_atoms_Å": {"Zn": [2.29, 2.29, 2.29], "Mg": [2.42]}, "guest_off_its_site_Å": 0.03, "largest_move_of_a_host_atom_Å": 0.19, "the_cell's_moment_μB": 0, "highest_filled_orbital": {"eV": 0.2, "percent_on_the_guest": 35}, "lowest_empty_orbital": {"eV": 3.66, "percent_on_the_guest": 1}}}}, "HSE06": {"moments_and_shares": "Hirshfeld's and Voronoi's, in our DFT code", "nearest_atoms_of_the_replaced_atom_Å": {"Zn": [2.46, 2.46, 2.47], "Mg": [2.54]}, "by_charge": {"+1": {"nearest_atoms_Å": {"Zn": [2.34, 2.35], "Se": [2.38], "Mg": [2.45]}, "guest_off_its_site_Å": 0.87, "largest_move_of_a_host_atom_Å": 1.04, "the_cell's_moment_μB": 0, "highest_filled_orbital": {"eV": 0.04, "percent_on_the_guest": 33}, "lowest_empty_orbital": {"eV": 3.25, "percent_on_the_guest": 24}}, "0": {"nearest_atoms_Å": {"Zn": [2.35, 2.35, 2.35], "Mg": [2.67]}, "guest_off_its_site_Å": 0.17, "largest_move_of_a_host_atom_Å": 0.1, "the_cell's_moment_μB": 1, "moment_on_the_guest_μB": 0.57, "highest_filled_orbital": {"eV": -0.25, "percent_on_the_guest": 21}, "lowest_empty_orbital": {"eV": 1.02, "percent_on_the_guest": 50}}, "-1": {"nearest_atoms_Å": {"Zn": [2.3, 2.3, 2.3], "Mg": [2.44]}, "guest_off_its_site_Å": 0.03, "largest_move_of_a_host_atom_Å": 0.18, "the_cell's_moment_μB": 0, "highest_filled_orbital": {"eV": 0.22, "percent_on_the_guest": 40}, "lowest_empty_orbital": {"eV": 4.25, "percent_on_the_guest": 1}}}}, "DD-RSH-CAM": {"moments_and_shares": "Hirshfeld's and Voronoi's, in our DFT code", "nearest_atoms_of_the_replaced_atom_Å": {"Zn": [2.47, 2.47, 2.47], "Mg": [2.53]}, "by_charge": {"+5": {"nearest_atoms_Å": {"Se": [2.28, 2.28, 2.29], "Zn": [3.26]}, "guest_off_its_site_Å": 2.16, "largest_move_of_a_host_atom_Å": 1.12, "the_cell's_moment_μB": 0, "highest_filled_orbital": {"eV": -0.47, "percent_on_the_guest": 0}, "lowest_empty_orbital": {"eV": 2.94, "percent_on_the_guest": 22}}, "+3": {"nearest_atoms_Å": {"Se": [2.28, 2.32], "Zn": [2.48], "Mg": [2.55]}, "guest_off_its_site_Å": 1.61, "largest_move_of_a_host_atom_Å": 0.75, "the_cell's_moment_μB": 0, "highest_filled_orbital": {"eV": 0.12, "percent_on_the_guest": 36}, "lowest_empty_orbital": {"eV": 3.54, "percent_on_the_guest": 22}}, "+1": {"nearest_atoms_Å": {"Zn": [2.36, 2.37], "Se": [2.37], "Mg": [2.44]}, "guest_off_its_site_Å": 0.86, "largest_move_of_a_host_atom_Å": 1.03, "the_cell's_moment_μB": 0, "highest_filled_orbital": {"eV": 0.12, "percent_on_the_guest": 35}, "lowest_empty_orbital": {"eV": 3.8, "percent_on_the_guest": 23}}, "0": {"nearest_atoms_Å": {"Zn": [2.37, 2.37, 2.37], "Mg": [2.67]}, "guest_off_its_site_Å": 0.18, "largest_move_of_a_host_atom_Å": 0.1, "the_cell's_moment_μB": 1, "moment_on_the_guest_μB": 0.6, "highest_filled_orbital": {"eV": -0.17, "percent_on_the_guest": 26}, "lowest_empty_orbital": {"eV": 1.65, "percent_on_the_guest": 51}}, "-1": {"nearest_atoms_Å": {"Zn": [2.31, 2.31, 2.31], "Mg": [2.43]}, "guest_off_its_site_Å": 0.03, "largest_move_of_a_host_atom_Å": 0.17, "the_cell's_moment_μB": 0, "highest_filled_orbital": {"eV": 0.32, "percent_on_the_guest": 43}, "lowest_empty_orbital": {"eV": 4.98, "percent_on_the_guest": 1}}}}}, "structure": {"host": {"relaxed_in": "r²SCAN", "relaxed_by": "our DFT code", "cell": {"a": 5.738}, "sites": [["Mg", "1a", 0, 0, 0], ["Zn", "3c", 0, 0.5, 0.5], ["Se", "4e", 0.2562, 0.2562, 0.2562]], "starting_structure": "an ordered model of a disordered alloy, made by putting other elements into a structure from the Materials Project or the Crystallography Open Database and relaxing it with the learned potential PET-OMat"}, "defect_in_r²SCAN": {"supercell_vectors_Å": [[-5.738, -5.738, 5.738], [-5.738, 5.738, 5.738], [-5.738, 0.0, -11.475]], "the_16_nearest_atoms_from_the_guest_by_charge_Å": {"+2": [["Se", -1.62, -1.63, -0.17], ["Zn", -0.97, 1.98, 0.89], ["Zn", 1.98, -0.94, 0.94], ["Mg", -0.76, -0.73, -2.44], ["Se", -2.35, 0.72, 2.48], ["Se", 0.74, -2.36, 2.51], ["Zn", -3.69, -0.55, 0.93], ["Zn", -0.58, -3.68, 1.0], ["Mg", -0.82, -0.82, 3.83], ["Se", 0.58, 3.4, 2.17], ["Se", 3.39, 0.65, 2.18], ["Se", -2.24, 3.42, -0.62], ["Se", 3.46, -2.22, -0.49], ["Zn", 2.37, 2.39, -2.44], ["Se", 0.77, -2.28, -3.57], ["Se", -2.31, 0.75, -3.63]], "+1": [["Zn", -0.98, 1.79, 1.12], ["Zn", 1.78, -0.97, 1.16], ["Se", -1.7, -1.71, -0.05], ["Mg", -0.7, -0.68, -2.25], ["Se", -2.46, 0.65, 2.7], ["Se", 0.63, -2.45, 2.74], ["Zn", 2.21, 2.23, -2.19], ["Zn", -3.67, -0.7, 1.12], ["Zn", -0.74, -3.67, 1.19], ["Se", -2.29, 3.29, -0.39], ["Se", 3.32, -2.29, -0.25], ["Se", 3.29, 0.55, 2.43], ["Se", 0.48, 3.33, 2.41], ["Se", 0.65, -2.4, -3.39], ["Mg", -0.94, -0.92, 4.01], ["Se", -2.41, 0.64, -3.46]], "0": [["Zn", 1.26, -1.5, 1.26], ["Zn", 1.23, 1.23, -1.56], ["Zn", -1.55, 1.23, 1.24], ["Mg", -1.54, -1.49, -1.55], ["Se", 2.68, 2.69, -0.11], ["Se", -0.1, 2.69, 2.68], ["Se", 2.72, -0.08, 2.71], ["Se", 2.71, -3.01, -0.08], ["Se", -0.07, -3.01, 2.72], ["Se", -3.03, 2.72, -0.09], ["Se", -3.03, -0.07, 2.72], ["Se", -0.08, 2.72, -3.04], ["Se", 2.73, -0.06, -3.04], ["Se", -2.99, -2.98, -0.08], ["Se", -0.07, -2.98, -3.0], ["Se", -3.01, -0.05, -3.03]], "-1": [["Zn", 1.31, 1.31, -1.34], ["Zn", 1.32, -1.34, 1.3], ["Zn", -1.35, 1.32, 1.31], ["Mg", -1.38, -1.4, -1.41], ["Se", 2.82, 0.01, 2.81], ["Se", 0.0, 2.83, 2.82], ["Se", 2.83, 2.82, 0.0], ["Se", 0.03, -2.91, 2.8], ["Se", -2.92, 0.04, 2.8], ["Se", 2.81, 0.04, -2.91], ["Se", -2.91, 2.82, 0.03], ["Se", 2.81, -2.91, 0.03], ["Se", 0.04, 2.81, -2.92], ["Se", -2.91, -2.92, -0.01], ["Se", -2.91, 0.0, -2.93], ["Se", 0.01, -2.93, -2.93]]}}}, "notes": {"on all the methods": ["Charges from +5 to −1 were calculated, in a supercell of 48 atoms whose images lie 9.9 Å apart. There, at one mean-value k-point, away from Γ, VASP relaxed 116 defect structures with PBEsol, and then, with r²SCAN, the best at each charge that the defect held. A relaxation stops, often at its first step in the second functional, once it is predicted to gain under 4 meV more in the first or 8 meV in the second (16 after its first step), and that gain is counted. One that runs out of steps may have up to 50 meV left. The size correction (after Kumagai and Oba) uses a static permittivity of 8.8. Of the structures in PBEsol, 56 began from random distortions, at charges of +4, +3, +2, +1, 0 and −1, and eight of these came to no usable end. Where PBEsol left other forms near the best there, the lowest few were relaxed in r²SCAN too. Last, 13 in PBEsol began from the best structure of a nearby charge, which led to a lower state at a charge of +3. That stage, with its finds carried to nearby charges, lowered the first supercell's own state by 0.16 eV at +3. Since the first supercell's size can decide between close structures, two more of them, at a charge of +1, were relaxed in r²SCAN in a larger one too. No clearly lower state came of that.", "Only the nearest neighbours are listed, so longer bonds may be left out.", "Every value leaves out spin–orbit coupling, which in r²SCAN narrows the host's gap by 0.12 eV (6%).", "The host was relaxed with its symmetry kept. On a coarser k-mesh that both codes took, VASP's gap with the supercell's PAW files differs from our DFT code's in HSE06 by −0.017 eV (−0.7%), and in DD-RSH-CAM by −0.040 eV (−1.2%).", "DD-RSH-CAM's share of exact exchange comes from the electronic permittivity in r²SCAN, and wasn't made self-consistent. Fitted to the screening in the random-phase approximation on r²SCAN's bands, its inverse range is 1.21 Å⁻¹.", "The search can still miss a lower structure. In 91 settled defects of a random sample, twelve further random starting structures at each charge that they held lowered the least energy at some Fermi level by over 0.1 eV in 11, in r²SCAN's first supercell. The median of those falls was 0.4 eV (17% of the gap), and the largest 1.9 eV. Counting unstable charges too, 27 of 424 states fell by over 0.1 eV. This record's values include no such further random structures.", "At a charge of +3, the search's last stage replaced its earlier state, for a gain of under 0.5 eV. That earlier state could still be the lower in a larger supercell or a hybrid.", "To scale any error here, 0.1 eV is 3.8% of this crystal's gap in HSE06. The tests and other runs of ours that the methods' notes cite mostly used earlier builds of the programs."], "on r²SCAN": ["Aligned by the mean electrostatic potential, HSE06's valence-band top lies 0.35 eV below r²SCAN's, and its conduction-band bottom 0.17 eV above r²SCAN's, whose gap is 2.12 eV with the supercell's settings. Unless it is said below, a deep level stays put while those edges move, so its depth changes by that edge's shift.", "With r²SCAN, VASP also relaxed the states that are stable or nearly so in a larger supercell, of 96 atoms whose images lie 14.1 Å apart, and corrected them likewise. That changed their energies by +0.28 eV at +3, −0.02 eV at +2, −0.03 eV at +1, −0.02 eV at 0, −0.02 eV at 0 with the hole trapped and 0.00 eV at −1. The results include those changes, while the structures and the relaxation that follows a capture are the first cell's. Any other charge takes the change of the nearest one that was repeated without a trapped carrier. Counting from the valence-band top, the first cell alone gave (+2/+1) at 0.02 eV; (+1/0) unsettled at 0.04 eV; (0/−1) at 0.91 eV.", "The level (+1/0) isn't settled, since if the localised hole comes out too deep, it comes out too near the valence band. The crossing (+1/−1) doesn't depend on that, and lies 0.48 eV above the valence-band top. At the level (0/−1) the hole is localised on a single P (one with 1 Mg and 3 Zn neighbours). Its energy is taken from the orbital that it empties, in the distorted cell with that orbital filled, since r²SCAN would spread it out, and moves with the valence-band top from r²SCAN to HSE06.", "At a charge of −1, it has 3 Zn at 2.29 Å and 1 Mg at 2.42 Å, where Se had 3 Zn at 2.46 Å and 1 Mg at 2.55 Å. At a charge of +1, it has 2 Zn at 2.33 Å, 1 Se at 2.41 Å and 1 Mg at 2.45 Å, where Se had 3 Zn at 2.46 Å and 1 Mg at 2.55 Å (of which 1 Zn is now 3.82 Å away), and lies 0.9 Å off the site, and one Se atom has moved 1.0 Å towards the defect's site. At a charge of +2, with one unpaired electron and 49% of the atoms' spin on one P, it has 1 Se at 2.30 Å, 2 Zn at 2.38 Å and 1 Mg at 2.66 Å, where Se had 3 Zn at 2.46 Å and 1 Mg at 2.55 Å (of which 1 Zn is now 4.16 Å away), and lies 1.1 Å off the site, and one Se atom has moved 1.0 Å towards the defect's site. At a charge of 0 the defect has the localised hole. 46% of its orbital is on one P, with 14% in all on two Se nearby. The P's 3 bonds to Zn, of 2.29 Å, lengthen by 0.05 Å, and its bond to Mg, of 2.42 Å, lengthens by 0.23 Å. The P moves 0.20 Å relative to those neighbours.", "At a charge of +3 it or the atoms near it can rearrange, but the best such structure that was found misses being stable by 0.33 eV where it comes nearest: it has 2 Se at 2.31 to 2.36 Å, 1 Zn at 2.43 Å and 1 Mg at 2.55 Å, where Se had 3 Zn at 2.46 Å and 1 Mg at 2.55 Å (of which 2 Zn are now 3.26 to 4.56 Å away), and lies 1.6 Å off the site, and 2 Se atoms have moved 0.6 to 0.7 Å towards the defect's site.", "These energies put the crystal 14 meV per atom above its competing phases of other formulas, which is within the functional's error, so it is taken as level with them, which narrows the chemical potentials' range or fixes them.", "The following capture's numbers are only for information, and aren't settled, since the carrier is loosely trapped, and in an earlier test in GaN such a one's emission came out 0.8 eV too low, or 23% of its gap. At a charge of 0 the defect can capture an electron from the conduction-band bottom, which frees 1.71 eV. The atoms then move, by 2.4 amu^½ Å in mass-weighted distance, and give 0.40 eV to phonons, so the emission peaks at 1.31 eV. Of that relaxation, 0.11 eV is the correction for the cell's size, mostly for the ions' polarisation beyond it. The motion and its forces are only those within the cell. By the forces that set off that motion, the phonons' mean energy is 32 meV, and so the Huang–Rhys factor is 13. That makes the band 0.27 eV wide at half its height in the cold, and 0.36 eV at 300 K. The two states' parabolas cross 1.1 eV up, which is the classical barrier to capture without light. Any error in HSE06's gap passes into these energies.", "That near the valence-band top, and at so high a charge, (+2/+1) may not lie in the gap at all, given the error of the correction for the cell's size.", "These numbers aren't settled, and are only for information. Counted from the valence-band top, the runs put the level (+1/0) at 0.04 eV.", "With the Fermi level at the valence-band top, the formation energy is 2.14 eV at a charge of +5. By these runs that charge is never stable, and in a larger cell the defect may not keep it.", "With the Fermi level less than 0.53 eV below the conduction-band bottom its energy is below zero, so it would form until it had pushed the Fermi level back.", "At a charge of +4, where it isn't stable, the last carriers may be the band's own, which only so small a cell holds near the defect. The size correction reaches 2.4 eV in the first supercell, so the energy at a charge of +4 is less sure. The level (+2/+1) lies inside r²SCAN's own valence band, and would leave the gap if it moved with that edge to HSE06's. In GaN, two holes that spread as far over their neighbours as this one still came out about 0.2 eV too deep, or 6% of its gap, in the larger supercell. The charge +1 is stable by only 0.01 eV, which is within this method's error, so it may not be stable at all. HSE06 often makes so wide a gap too narrow, by a few tenths of an eV or, in the widest, by over 2 eV, so levels may lie further from one edge or both than is given, and one just inside the true gap may be missed. The edges' error also passes into the formation energies of charged states, and of those with a shallow or localised carrier.", "The chemical potentials rest on energies at 0 K in r²SCAN, by our DFT code, of the elements, the host and any competing phases, each relaxed within its symmetry and searched for lower magnetic states in small cells. Those phases were picked from lists of known and predicted crystals by earlier calculations and learned potentials' estimates, so one may have been missed. Unmeasured cells that seem to be only the host with a little of the guest weren't counted."], "on HSE06": ["Our DFT code then relaxed the perfect cell and eight of the defect's structures in HSE06, on the same lattice. The perfect cell's atoms hardly moved. The valence-band top and the gap of 2.64 eV are HSE06's by our DFT code for the crystal's own cell, whose atoms were relaxed likewise, but on a k-mesh and with its symmetry kept. That hardly changed the gap.", "At each structure's end our DFT code searched for a lower electronic state, with the net spin free. The atoms were held in that search, so it can miss a state that is lower only once they have moved. For the states that count it found none more than 0.03 eV lower.", "With r²SCAN, VASP also relaxed the states that are stable or nearly so in a larger supercell, of 96 atoms whose images lie 14.1 Å apart, and corrected them likewise. That changed their energies by +0.28 eV at +3, −0.02 eV at +2, −0.03 eV at +1, −0.02 eV at 0 and 0.00 eV at −1. HSE06 wasn't run in that cell, and its energies at those charges are given the same changes. Any other charge takes the change of the nearest one that was repeated without a trapped carrier. Where its own hole is spread and not trapped, that state takes the change of the one without it.", "As the Fermi level rises through the gap, the defect's charge goes from +1 to 0, then −1. (+1/0) lies 0.41 eV above the valence-band top and 2.23 eV below the conduction-band bottom. (0/−1) lies 0.74 eV above the valence-band top and 1.90 eV below the conduction-band bottom.", "Counting from the valence-band top, the study from r²SCAN's energies, in the same gap, has (+2/+1) at 0.01 eV; (+1/0) unsettled at 0.04 eV; (0/−1) at 0.93 eV. That study's energy at a charge of 0 isn't plain r²SCAN's, whose self-interaction tends to spread a carrier. The trapped hole's energy is taken from its orbital, as calculated in the same structure without that carrier.", "At a charge of −1, it has 3 Zn at 2.30 Å and 1 Mg at 2.44 Å, where Se had 3 Zn at 2.46 Å and 1 Mg at 2.55 Å. At a charge of 0, with one unpaired electron and 57% of the atoms' spin on one P, it has 3 Zn at 2.35 Å and 1 Mg at 2.67 Å, where Se had 3 Zn at 2.46 Å and 1 Mg at 2.55 Å. At a charge of +1, it has 2 Zn at 2.35 Å, 1 Se at 2.38 Å and 1 Mg at 2.45 Å, where Se had 3 Zn at 2.46 Å and 1 Mg at 2.55 Å (of which 1 Zn is now 3.82 Å away), and lies 0.9 Å off the site, and one Se atom has moved 1.0 Å towards the defect's site.", "At a charge of +3 it can rearrange, but the best such structure that was found misses being stable by 0.13 eV where it comes nearest: it has 2 Se at 2.29 to 2.33 Å, 1 Zn at 2.45 Å and 1 Mg at 2.55 Å, where Se had 3 Zn at 2.46 Å and 1 Mg at 2.55 Å (of which 2 Zn are now 3.26 to 4.57 Å away), and lies 1.6 Å off the site, and 2 Se atoms have moved 0.6 to 0.8 Å towards the defect's site.", "The defect's own relaxation in HSE06 gained 0.02 eV at +5, 0.01 eV at +4, 0.01 eV at +3, 0.02 eV at +2, 0.01 eV at +1, 0.02 eV at 0 and 0.00 eV at −1. With self-interaction taken out, the study in r²SCAN traps a hole 0.93 eV from the valence-band top, at a charge of 0. Methods can differ by half an eV or more on such a carrier, even on one structure.", "At a charge of 0 the defect can capture an electron from the conduction-band bottom, which frees 1.90 eV. The atoms then move, by 2.5 amu^½ Å in mass-weighted distance, and give 0.47 eV to phonons, so the emission peaks at 1.42 eV. Of that relaxation, 0.11 eV is the correction for the cell's size, mostly for the ions' polarisation beyond it. The motion and its forces are only those within the cell. By the forces that set off that motion, the phonons' mean energy is 32 meV, and so the Huang–Rhys factor is 15. That makes the band 0.29 eV wide at half its height in the cold, and 0.39 eV at 300 K. The two states' parabolas cross 1.1 eV up, which is the classical barrier to capture without light. Any error in HSE06's gap passes into these energies. Stiff modes rule the phonons' mean energy, so the Huang–Rhys factor is a lower bound. This hybrid's light, as it's calculated here, wasn't checked against measurement.", "HSE06 often makes so wide a gap too narrow, by a few tenths of an eV or, in the widest, by over 2 eV, so levels may lie further from one edge or both than is given, and one just inside the true gap may be missed."], "on DD-RSH-CAM": ["Our DFT code then relaxed the perfect cell and eight of the defect's structures in DD-RSH-CAM, on the same lattice. The perfect cell's atoms moved by up to 0.02 Å, which gained 0.03 eV, and the defect's structures were given the same moves beforehand. The valence-band top and the gap of 3.37 eV are DD-RSH-CAM's by our DFT code for the crystal's own cell, whose atoms were relaxed likewise, but on a k-mesh and with its symmetry kept. That widened the gap by 0.01 eV. DD-RSH-CAM's share of exact exchange falls from 100% at short range to 17% at long range, which is the inverse of the crystal's electronic permittivity, and is half way between at 0.4 Å.", "At each structure's end our DFT code searched for a lower electronic state, with the net spin free. The atoms were held in that search, so it can miss a state that is lower only once they have moved. For the states that count it found none more than 0.03 eV lower.", "With r²SCAN, VASP also relaxed the states that are stable or nearly so in a larger supercell, of 96 atoms whose images lie 14.1 Å apart, and corrected them likewise. That changed their energies by +0.28 eV at +3, −0.02 eV at +2, −0.03 eV at +1, −0.02 eV at 0 and 0.00 eV at −1. DD-RSH-CAM wasn't run in that cell, and its energies at those charges are given the same changes. Any other charge takes the change of the nearest one that was repeated without a trapped carrier. Where its own hole is spread and not trapped, that state takes the change of the one without it.", "As the Fermi level rises through the gap, the defect's charge goes from +5 to +3, then +1, then 0, then −1. (+5/+3) lies 0.01 eV above the valence-band top and 3.36 eV below the conduction-band bottom. It takes more than one electron at once (negative U), and there the charge +4 lies 0.18 eV higher. (+3/+1) lies 0.28 eV above the valence-band top and 3.09 eV below the conduction-band bottom. It takes more than one electron at once, but there the charge +2 lies 0.00 eV higher, so near that a negative U isn't shown. (+1/0) lies 0.72 eV above the valence-band top and 2.65 eV below the conduction-band bottom. (0/−1) lies 1.11 eV above the valence-band top and 2.26 eV below the conduction-band bottom.", "Counting from the valence-band top, the study from r²SCAN's energies, in HSE06's gap of 2.6 eV, has (+2/+1) at 0.01 eV; (+1/0) unsettled at 0.04 eV; (0/−1) at 0.93 eV. That puts (+2/+1) 2.62 eV and (0/−1) 1.71 eV below HSE06's conduction-band bottom. That study's energy at a charge of 0 isn't plain r²SCAN's, whose self-interaction tends to spread a carrier. The trapped hole's energy is taken from its orbital, as calculated in the same structure without that carrier.", "At a charge of −1, it has 3 Zn at 2.31 Å and 1 Mg at 2.43 Å, where Se had 3 Zn at 2.47 Å and 1 Mg at 2.53 Å. At a charge of 0, with one unpaired electron and 60% of the atoms' spin on one P, it has 3 Zn at 2.37 Å and 1 Mg at 2.67 Å, where Se had 3 Zn at 2.47 Å and 1 Mg at 2.53 Å. At a charge of +1, it has 2 Zn at 2.37 Å, 1 Se at 2.37 Å and 1 Mg at 2.44 Å, where Se had 3 Zn at 2.47 Å and 1 Mg at 2.53 Å (of which 1 Zn is now 3.77 Å away), and lies 0.9 Å off the site, and one Se atom has moved 1.0 Å towards the defect's site. At a charge of +3, it has 2 Se at 2.28 to 2.32 Å, 1 Zn at 2.48 Å and 1 Mg at 2.55 Å, where Se had 3 Zn at 2.47 Å and 1 Mg at 2.53 Å (of which 2 Zn are now 3.26 to 4.56 Å away), and lies 1.6 Å off the site, and one Se atom has moved 0.8 Å towards the defect's site. At a charge of +5, it has 3 Se at 2.28 Å, where Se had 3 Zn at 2.47 Å and 1 Mg at 2.53 Å (of which 1 Mg is now 3.43 Å away and 3 Zn are now 3.26 to 4.83 Å away), and lies 2.2 Å off the site, and one Mg atom has moved 1.1 Å away from the defect's site.", "The defect's own relaxation in DD-RSH-CAM gained 0.03 eV at +5, 0.02 eV at +4, 0.03 eV at +3, 0.04 eV at +2, 0.02 eV at +1, 0.04 eV at 0 and 0.01 eV at −1. With self-interaction taken out, the study in r²SCAN traps a hole 0.93 eV from the valence-band top, at a charge of 0. Methods can differ by half an eV or more on such a carrier, even on one structure.", "At a charge of 0 the defect can capture an electron from the conduction-band bottom, which frees 2.26 eV. The atoms then move, by 2.8 amu^½ Å in mass-weighted distance, and give 0.53 eV to phonons, so the emission peaks at 1.73 eV. Of that relaxation, 0.11 eV is the correction for the cell's size, mostly for the ions' polarisation beyond it. The motion and its forces are only those within the cell. By the forces that set off that motion, the phonons' mean energy is 32 meV, and so the Huang–Rhys factor is 17. That makes the band 0.30 eV wide at half its height in the cold, and 0.41 eV at 300 K. The two states' parabolas cross 1.4 eV up, which is the classical barrier to capture without light. Any error in DD-RSH-CAM's gap passes into these energies. Stiff modes rule the phonons' mean energy, so the Huang–Rhys factor is a lower bound. This hybrid's light, as it's calculated here, wasn't checked against measurement.", "That near the valence-band top, and at so high a charge, (+5/+3) and (+3/+1) may not lie in the gap at all, given the error of the correction for the cell's size. At a charge of +5 the correction for the cell's size is 4.2 eV. It takes the charge as a point, and hasn't been tested here at so high a charge, so what rests on that state is less sure than usual.", "No charge more positive than +5 was calculated, though it may reach one, so a level may be missing, and the formation energy too high.", "At a charge of +5 it has moved so far that it is really an interstitial beside a vacancy."]}, "run_times": ["HSE06 single point, with a search for lower states, in our DFT code, 2 runs (48 atoms): 91 to 113 s each on 8 vCPUs (AMD EPYC).", "HSE06 relaxation, with a search for lower states, in our DFT code, 9 runs (48 atoms): 54 to 585 s each on 8 vCPUs (AMD EPYC, Intel Xeon).", "HSE06 band edges of the host in our DFT code (8 atoms): 8 s on 16 vCPUs (AMD EPYC).", "HSE06 relaxation of the host's own cell in our DFT code (8 atoms): 14 s on 8 vCPUs (AMD EPYC).", "HSE06 band edges of the host in our DFT code (8 atoms): 13 s on 8 vCPUs (AMD EPYC).", "DD-RSH-CAM single point, with a search for lower states, in our DFT code, 2 runs (48 atoms): 114 to 151 s each on 8 vCPUs (AMD EPYC).", "DD-RSH-CAM relaxation, with a search for lower states, in our DFT code, 9 runs (48 atoms): 108 to 846 s each on 8 vCPUs (AMD EPYC, Intel Xeon).", "DD-RSH-CAM band edges of the host in our DFT code (8 atoms): 13 s on 16 vCPUs (AMD EPYC).", "DD-RSH-CAM relaxation of the host's own cell in our DFT code (8 atoms): 32 s on 8 vCPUs (Intel Xeon).", "DD-RSH-CAM band edges of the host in our DFT code (8 atoms): 18 s on 8 vCPUs (Intel Xeon).", "HSE06 single point of a reference in our DFT code, 2 runs (3 to 4 atoms): 9 to 17 s each on 8 vCPUs (AMD EPYC).", "r²SCAN single point, with a search for lower states, in our DFT code, 5 runs (48 atoms): 34 to 174 s each on 8 vCPUs (AMD EPYC, Intel Xeon).", "r²SCAN single point of a reference in our DFT code, 2 runs (3 to 4 atoms): 3 to 4 s each on 8 vCPUs (AMD EPYC).", "G₀W₀ of the host in our DFT code (8 atoms): 21 s on 16 vCPUs (Intel Xeon).", "G₀W₀ of a doped supercell in our DFT code (48 atoms): 186 s on 16 vCPUs (AMD EPYC)."]}